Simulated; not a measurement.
{"formula": "Al5C3N", "space_group": "P6_3/mmc", "property": "point defect", "of": {"defect": "N on Al's site", "site": ["Al", "4f", "1/3", "2/3", 0.0479]}, "method": {"name": "r²SCAN supercell at one k-point, searched from several starting structures in PBEsol, corrected for its size, and set against HSE06's band edges", "program": "VASP 6.6.1, with our DFT code for the band edges and the permittivity, and pydefect 0.10.1 for the correction", "known_error": "This sort of defect wasn't checked systematically, but donors' levels deeper than 0.1 eV were 0.4 eV from measured ones on average, and anion vacancies' 0.6 eV; formation energies were 0.5 eV off for Schottky and Frenkel pairs, nearly all in halides, and a like calculation of neutral oxygen vacancies was 0.8 eV off."}, "notes": ["Aligned by the mean electrostatic potential, HSE06's valence-band top lies 0.53 eV below r²SCAN's, and its conduction-band bottom 0.05 eV below r²SCAN's, whose gap is 1.84 eV with the supercell's settings. Unless it is said below, a deep level stays put while those edges move, so its depth changes by that edge's shift.", "N₂ is taken as no richer than at 1000 K and 1 bar, and all else is at 0 K.", "The remaining notes are on the crystal's structure and ground state.", "A measured crystal that otherwise matches it is reported with a distortion to a lower symmetry, which the calculated one lacks.", "The gap in r²SCAN is typically 20 to 30% too narrow, by our tests."], "caution": "Some of these results are doubtful; see the notes after them.", "values": {"host_band_gap_eV": 2.32, "stable_charges": [0, -3, -4], "further_charges_may_be_stable": true, "transition_levels": [{"charges": "0/-3", "above_valence_band_eV": 1.67, "below_conduction_band_eV": 0.64}, {"charges": "-3/-4", "above_valence_band_eV": 1.69, "below_conduction_band_eV": 0.62}], "formation_energy_with_fermi_level_at_valence_band_top_eV": {"0": 5.74, "-1": 7.63, "-2": 9.1, "-3": 10.76, "-4": 12.45}, "formation_energy_with_fermi_level_in_mid_gap_eV": 5.74, "growth_for_these_energies": {"favours_the_defect": "most", "chemical_potentials_from_elements_at_0_K_eV": {"N": -2.88, "Al": -0.39}, "in_equilibrium_with": ["the phases into which the crystal would decompose, in its place", "elemental C", "solid AlN from the Materials Project"]}, "opposite_growth": {"chemical_potentials_from_elements_at_0_K_eV": {"N": -3.26, "Al": 0.0}, "in_equilibrium_with": ["the phases into which the crystal would decompose, in its place", "elemental Al", "solid Al₄C₃ from the Materials Project"], "adds_to_formation_energy_eV": 0.77}, "unpaired_electrons": {"0": 0, "-3": 1, "-4": 0}, "capture_of_a_carrier": {"charge_before": -3, "captures": "hole", "zero_phonon_line_eV": 1.66, "relaxation_energy_eV": 0.57, "mean_phonon_energy_meV": 68, "huang_rhys_factor": 8.4, "classical_barrier_to_nonradiative_capture_eV": 0.53, "emission_peak_if_radiative_eV": 1.1, "emission_width_at_300_K_eV": 0.5}}, "structure": {"cell": {"a": 3.328, "c": 20.806}, "sites": [["Al", "2c", "1/3", "2/3", 0.25], ["Al", "4e", 0, 0, 0.1541], ["Al", "4f", "1/3", "2/3", 0.0479], ["C", "2a", 0, 0, 0], ["C", "4f", "1/3", "2/3", 0.14], ["N", "2b", 0, 0, 0.25]], "relaxed_in": "r²SCAN", "starting_structure": "a measured one from the Crystallography Open Database"}, "ground_state": {"method": "r²SCAN", "program": "our DFT code", "energy_above_hull_meV_per_atom": 47, "magnetic_order": "none"}, "notes_on_the_results": {"notes": ["Charges from +2 to −4 were calculated, in a supercell of 126 atoms whose images lie 8.8 Å apart. There, at one mean-value k-point, away from Γ, VASP relaxed 28 defect structures with PBEsol, and then, with r²SCAN, the best at each charge that the defect held. A relaxation stops, often at its first step in the second functional, once it is predicted to gain under 4 meV more in the first or 8 meV in the second, and that gain is counted. One that runs out of steps may have up to 50 meV left. The size correction (after Kumagai and Oba) uses a static permittivity of 14 to 25 by axis. Of three sites it is on the one that is lowest at a charge of +2, by 0.54 and 2.20 eV in PBEsol. Its other charges were started only there, and on another site its levels may differ.", "The level (0/−3) takes more than one electron at once (negative U), and there the charge −1 lies 0.21 eV higher and −2 lies 0.01 eV higher.", "At a charge of 0, it has 1 C at 1.20 Å, where Al had 4 C at 1.92 to 2.16 Å (of which 3 C are now 2.90 to 3.56 Å away), and lies 1.4 Å off the site. At a charge of −3, with one unpaired electron and 65% of the atoms' spin on one N and one C, it has 1 C at 1.42 Å, where Al had 4 C at 1.92 to 2.16 Å (of which 3 C are now 3.10 to 3.90 Å away), and lies 2.1 Å off the site. At a charge of −4, it has 1 C at 1.52 Å and 2 Al at 1.84 Å, where Al had 4 C at 1.92 to 2.16 Å (of which 3 C are now 3.17 to 4.02 Å away), and lies 2.3 Å off the site.", "These energies put the crystal 47 meV per atom above its competing phases of other formulas, so it is taken as level with them, which narrows the chemical potentials' range or fixes them.", "At a charge of −3 the defect can capture a hole from the valence-band top, which frees 1.66 eV. The atoms then move, by 2.3 amu^½ Å in mass-weighted distance, and give 0.57 eV to phonons, so the emission peaks at 1.10 eV. Of that relaxation, 0.03 eV is the correction for the cell's size, mostly for the ions' polarisation beyond it. The motion and its forces are only those within the cell. By the forces that set off that motion, the phonons' mean energy is 68 meV, and so the Huang–Rhys factor is 8.4. That makes the band 0.46 eV wide at half its height in the cold, and 0.50 eV at 300 K. The two states' parabolas cross 0.53 eV up, which is the classical barrier to capture without light. Any error in HSE06's gap passes into these energies. This capture is at the level (−2/−3), 1.66 eV above the valence-band top and 0.66 eV below the conduction-band bottom. That isn't among the levels above, since the state at a charge of −2 misses being stable by 0.01 eV where it comes nearest. In that state, it has 1 C at 1.33 Å, where Al had 4 C at 1.92 to 2.16 Å (of which 3 C are now 3.03 to 3.78 Å away), and lies 2.0 Å off the site. Stiff modes rule the phonons' mean energy, so the Huang–Rhys factor is a lower bound. In our tests in GaN, this method's emission peaks were 0.15 to 0.9 eV too low.", "A separate search, for the crystal's doping limits, found this defect lower, with a formation energy at the valence-band top of 4.35 eV at a charge of +2, though perhaps on another site. So a stable charge or a level may be missing or wrong here. By a count of its electrons it could be a donor, but no run at a positive charge gave a state that is counted. r²SCAN's valence band lies above HSE06's, and may cover a donor level. So any level near that band may be wrong, and a positive charge may be stable.", "The size correction reaches 1.5 eV, so the energy at a charge of −4 is less sure. At a charge of −3 and −4 it has moved so far that it is really an interstitial beside a vacancy. Only the nearest neighbours are listed, so longer bonds may be left out.", "The remaining notes are on the crystal's structure and ground state.", "The crystal's relaxation began in space group P6_3mc with 18 atoms in the primitive cell, and ended within 0.03 Å of the higher symmetry of space group P6_3/mmc."]}, "run_times": {"this_property": ["Our DFT code, r²SCAN single point (18 atoms, 98 k-points): 6 s on 4 vCPUs (AMD EPYC).", "Our DFT code, HSE06 single point with band energies (18 atoms, 98 k-points, bands at 1 k-point): 44 s on 16 vCPUs (AMD EPYC).", "Our DFT code, r²SCAN single point with band energies (18 atoms, 162 k-points, bands at 4 k-points): 10 s on 4 vCPUs (AMD EPYC).", "Our DFT code, r²SCAN DFPT Γ-point phonons, permittivity and Born charges with their ground state (18 atoms, 128 k-points, further k-points of its own for the field's response): 25 s on 16 vCPUs (AMD EPYC).", "pydefect, finite-size charge corrections, 28 runs: 2 to 5 s each on 4 vCPUs, summing to 86 s.", "Its runs, timed or not, include those on the perfect crystal, and any on an element, but not those behind its hull of competing phases."]}}